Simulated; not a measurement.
{"formula": "W2CoPt", "space_group": "I4/mmm", "property": "relaxed structure and formation energy", "method": {"name": "r²SCAN", "program": "our DFT code", "known_error": "On magnetic metals in our tests, it missed measured formation enthalpies by 0.08 eV per atom and volumes by 2% on average. Its competing phases and elements may have used any of our builds. Put on one zero, their energies agreed within 0.13 meV per atom in nine of ten, but about one magnetic run in fifty ended in another state."}, "notes": ["A learned potential took the relaxation's first steps, and DFT finished it. No distortion of lower symmetry was looked for, except any that an order of spins or orbitals brings, so the crystal may be unstable against one.", "The values with spin–orbit coupling rest on a further run, with no atom moved and the spins started along c. All the others leave it out. In our tests on six compounds, our DFT code and VASP differed by 0.01 eV per atom on average in the coupling's effect on the formation energy.", "The hull is built from a list of measured and predicted phases of these elements, in the same method. Most of those were relaxed by a learned potential and then loosely by DFT, which in a few left the potential's cell as it was.", "In our tests the cohesive energies of 22 transition metals missed by 0.4 eV per atom on average, and a compound carries its elements' errors in proportion.", "The states at the Fermi level are averaged over about 0.1 eV.", "The formation energy is relative to bcc W, ferromagnetic fcc Co (lower in r²SCAN than its usual form) and fcc Pt.", "Our list of phases has no other structure of this formula, so none was compared.", "r²SCAN puts the magnetic metals Cr, Fe and Co too low in energy beside many of their compounds, so one that has been made can seem unstable, most of all where that element is among its competing phases. In our tests, the formation energies of CoSb, Co₂P, Zr₂Co, HfCo₂, FeGe, FeSi and Cr₃Si lay about 0.1 to 0.2 eV per atom above measured ones, but those of Pt's alloys with Cr or Fe (CrPt₃, FePt, FePt₃ and Fe₃Pt) lay about as far below.", "r²SCAN can give a metal moments that are too large, or that the real one lacks, and can choose the wrong order."], "structure": {"cell": {"a": 3.786, "c": 7.968}, "sites": [["W", "4d", 0, 0.5, 0.25], ["Co", "2a", 0, 0, 0], ["Pt", "2b", 0, 0, 0.5]], "relaxed_in": "r²SCAN", "before_relaxation": {"source": "a calculated one from the Alexandria database", "space_group": "I4/mmm", "cell": {"a": 3.808, "c": 7.978}, "sites": [["W", "4d", 0, 0.5, 0.25], ["Co", "2a", 0, 0, 0], ["Pt", "2b", 0, 0, 0.5]]}}, "values": {"formation_energy_eV_per_atom": -0.026, "energy_above_hull_meV_per_atom": 104, "cohesive_energy_eV_per_atom": 6.61, "band_gap_eV": 0.0, "states_at_fermi_level_per_eV_per_atom": 0.58, "unenhanced_sommerfeld_coefficient_mJ_per_K2_per_mol_of_atoms": 1.36, "density_g_per_cm3": 18.08, "volume_Å3_per_atom": 14.27, "magnetic_order": "antiferromagnetic", "kind_of_order_is_decided_in_this_method": true, "net_moment_μB_per_formula_unit": 0.0, "formation_energy_with_spin_orbit_eV_per_atom": -0.016, "band_gap_with_spin_orbit_eV": 0.0, "states_at_fermi_level_with_spin_orbit_per_eV_per_atom": 0.56, "dimensions_of_bonding": 3, "is_polar": false, "nearest_neighbours_Å": {"Co–Pt": 2.68, "W–W": 2.68}, "neighbours": {"W": "4 W at 2.68 Å, 4 Co at 2.75 Å and 4 Pt at 2.75 Å [cuboctahedron]", "Co": "4 Pt at 2.68 Å and 8 W at 2.75 Å [cuboctahedron]", "Pt": "4 Co at 2.68 Å and 8 W at 2.75 Å [cuboctahedron]"}, "shortest_distances_of_other_pairs_Å": {"Co–Co": 3.79, "Pt–Pt": 3.79}, "lowest_mixture_of_other_formulas": [{"formula": "WPt2", "space_group": "Immm", "share_of_atoms": 0.375, "formation_energy_eV_per_atom": -0.348, "structure_is_from": "the Materials Project"}, {"formula": "W", "share_of_atoms": 0.375}, {"formula": "Co", "share_of_atoms": 0.25}], "energy_above_that_mixture_meV_per_atom": 104}, "run_times": {"relaxation_and_ground_state": ["The learned potential PET-OMat, first guess at the structure, which DFT may not use (4 atoms): 13 s on 4 vCPUs (AMD EPYC).", "Our DFT code, r²SCAN single point, 8 runs: from 5 s (4 atoms, 10×10×10 k-mesh, spin-polarised, light settings) to 28 s (8 atoms, 810 k-points, spin-polarised) on 4 vCPUs (AMD EPYC), summing to 98 s.", "Our DFT code, r²SCAN single point (8 atoms, 500 k-points, spin-polarised, light settings): 12 s on 16 vCPUs (AMD EPYC).", "Our DFT code, r²SCAN relaxation (4 atoms, 800 k-points, spin-polarised, 5 steps): 14 s on 4 vCPUs (AMD EPYC).", "Our DFT code, r²SCAN relaxation, 3 runs (spin-polarised): from 11 s (8 atoms, 384 k-points, 5 steps) to 19 s (4 atoms, 3,888 k-points, 4 steps) on 16 vCPUs (AMD EPYC), summing to 45 s.", "Our DFT code, r²SCAN single point with band energies (8 atoms, 810 k-points, bands at 175 k-points, spin-polarised): 17 s on 16 vCPUs (AMD EPYC).", "Our DFT code, r²SCAN single point with density of states (8 atoms, 216 k-points, 1,728-point k-mesh for the density of states, spin-polarised): 13 s on 16 vCPUs (AMD EPYC).", "Our DFT code, r²SCAN+SOC single point with density of states (8 atoms, 216 k-points, 1,728-point k-mesh for the density of states): 31 s on 16 vCPUs (AMD EPYC).", "Together these used 40 vCPU-minutes."]}}